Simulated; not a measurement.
{"formula": "Mg(OH)F", "space_group": "Pnma", "property": "surface energy and band edges", "of": {"face": "(1 0 0)", "termination": "O, with H at 0.18 Å beneath it as cut"}, "method": {"name": "r²SCAN on a slab, with HSE06 for the band edges that are marked so", "program": "dft", "known_error": "In our tests on ten faces, ionisation energies were on average 0.4 eV off in HSE06 and 0.8 in r²SCAN, and up to 1.1 and 1.7 too low (MgO), and seven faces' affinities 0.3 and 0.4 eV off on average, and up to 0.9 and 1.2; the surface energy is untested."}, "notes": ["The band edges are the crystal's own, and leave out the face's states in the gap.", "The cut breaks 14.1 Mg–O (2.06 Å) bonds per nm², for the two new faces together.", "The slab is bare and stoichiometric. A learned potential (PET-OMat) chose its cut and starting positions, from which r²SCAN relaxed it, with its middle held. A reconstruction may have been missed.", "The remaining notes are on the crystal's structure and ground state.", "The gap in r²SCAN is typically 20 to 30% too narrow, by our tests."], "caution": "Some of these results are doubtful; see the notes after them.", "structure": {"cell": {"a": 10.104, "b": 3.083, "c": 4.614}, "sites": [["Mg", "4c", 0.1321, 0.25, 0.0072], ["O", "4c", 0.4528, 0.25, 0.2823], ["H", "4c", 0.4349, 0.25, 0.0777], ["F", "4c", 0.2923, 0.25, 0.7474]], "relaxed_in": "r²SCAN", "starting_structure": "a measured one from the Crystallography Open Database", "slab": {"atoms": 48, "thickness_A": 30.3, "surface_cell": {"a": 3.08, "b": 4.61, "gamma": 90.0}}}, "values": {"surface_energy_J_per_m2": 0.77, "ionisation_energy_eV": 6.59, "electron_affinity_eV": 0.87, "ionisation_energy_hse06_eV": 7.46, "electron_affinity_hse06_eV": 0.57, "gap_at_face_eV": 5.36, "empty_surface_states_below_conduction_bottom_eV": 0.36, "tensile_surface_stress_averaged_over_directions_N_per_m": 0.5, "outer_atoms_move_out_from_slab_middle_A": {"O": 0.17}}, "ground_state": {"method": "r²SCAN", "program": "dft", "energy_above_hull_meV_per_atom": 0, "magnetic_order": "none"}, "notes_on_the_results": {"notes": ["Relaxing moves H atoms by up to 1.3 Å, so the values are of a face that has rearranged, and may no longer end as it was cut.", "The lowest of the face's empty states lies only 1.23 eV under the vacuum level, and so may reach well outside the face.", "Another cut of this face gives 0.79 J/m²."]}, "run_times": {"this_property": ["The learned potential PET-OMat, first guess at the structure, which DFT may not use (16 atoms): 7 s on 4 vCPUs (AMD EPYC).", "The learned potential PET-OMat, screening and relaxations of candidate slabs, 3 runs (at most 128 atoms): from 91 s (1 face) to 16 min (13 faces) on 16 vCPUs (AMD EPYC), summing to 20 min.", "r²SCAN relaxation in a fixed cell, 8 runs (cell with vacuum): from 10 s (32 atoms, 24 k-points, 5 steps) to 40 s (80 atoms, 12 k-points, 7 steps) on 16 vCPUs (AMD EPYC), summing to 2.9 min.", "r²SCAN single point, 9 runs: from 6 s (16 atoms, 84 k-points) to 36 s (48 atoms, 14 k-points, cell with vacuum) on 4 vCPUs (AMD EPYC), summing to 2.4 min.", "r²SCAN single point, 6 runs (cell with vacuum): from 6 s (32 atoms, 35 k-points) to 21 s (80 atoms, 14 k-points) on 16 vCPUs (AMD EPYC), summing to 80 s.", "r²SCAN single point with band energies, 4 runs (cell with vacuum): from 16 s (48 atoms, 35 k-points, bands at 37 k-points) to 49 s (80 atoms, 14 k-points, bands at 23 k-points) on 16 vCPUs (AMD EPYC), summing to 2.4 min.", "r²SCAN single point with band energies, 2 runs (16 atoms, bands at 1 k-point): 5 s (32 k-points) and 6 s (64 k-points) on 4 vCPUs (AMD EPYC).", "HSE06 single point, 5 runs: from 7 s (16 atoms, 32 k-points) to 58 s (48 atoms, 8 k-points, cell with vacuum) on 16 vCPUs (AMD EPYC), summing to 2.6 min.", "Together these used 8.0 vCPU-hours.", "These runs were for 4 cuts of its faces together."]}}